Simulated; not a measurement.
{"formula": "Y2PdSn2", "space_group": "C2/m", "property": "Bader charges", "method": {"name": "r²SCAN, with Bader's analysis of the density", "program": "our DFT code", "known_error": "In our tests on over 100 crystals, our DFT code's and VASP's mean charges of an element differed by 0.01 e in the median, and by about 0.3 e at most, in perchlorates, where our DFT code's match a calculation with all the electrons."}, "notes": ["Sites are numbered by element in the order of the structure's list, and are given only where an element's atoms differ by 0.05 e or more.", "A Bader charge is not an oxidation state: in a salt it's usually smaller, and in an alloy it also counts how the atoms share the space.", "Our own script averages the atoms' charges, and gives any maximum of the density on a bond between two like atoms of a non-metal or metalloid to those atoms.", "Electrons between the atoms, as in an electride, count as an atom's unless the density has a maximum there.", "The values leave out spin–orbit coupling."], "caution": "The crystal's structure or ground state is in some doubt; see the notes after the results.", "values": {"mean_charges_e": {"Y": 1.61, "Pd": -1.23, "Sn": -1.0}, "charges_of_unlike_sites_e": {"Y1": 1.64, "Y2": 1.59, "Sn1": -0.54, "Sn2": -1.47}, "mean_basin_volumes_Å3": {"Y": 17.5, "Pd": 25.0, "Sn": 31.0}}, "structure": {"cell": {"a": 11.028, "b": 4.553, "c": 10.869, "beta": 116.68}, "sites": [["Y", "4i", 0.0075, 0, 0.3309], ["Y", "4i", 0.1819, 0, 0.1093], ["Pd", "4i", 0.2806, 0, 0.6591], ["Sn", "4i", 0.351, 0, 0.4366], ["Sn", "4i", 0.4708, 0, 0.1195]], "relaxed_in": "r²SCAN", "starting_structure": "a calculated one from the Alexandria database"}, "ground_state": {"method": "r²SCAN", "program": "our DFT code", "energy_above_hull_meV_per_atom": 21, "magnetic_order": "ferromagnetic"}, "notes_on_the_results": {"notes": ["The remaining notes are on the crystal's structure and ground state.", "DFT often gives a metal weak moments that the real one lacks, so this one's may not be real."]}, "run_times": {"this_property": ["Our DFT code, r²SCAN single point with Bader charges (10 atoms, 450 k-points, spin-polarised): 74 s on 16 vCPUs (AMD EPYC)."]}}